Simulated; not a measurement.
{"formula": "Sr5Sn2Bi2", "space_group": "Cmce", "property": "relaxed structure and formation energy", "method": {"name": "r²SCAN+rVV10", "program": "dft", "known_error": "On compounds with a large volume per atom in our tests, it missed measured formation enthalpies by 0.06 eV per atom and volumes by 1.7% on average. Its competing phases and elements may have used any of our builds. Put on one zero, their energies agreed within 0.13 meV per atom in nine of ten, but about one magnetic run in fifty ended in another state."}, "notes": ["A learned potential took the relaxation's first steps, and DFT finished it. No distortion of lower symmetry was looked for, except any that an order of spins or orbitals brings, so the crystal may be unstable against one.", "The values with spin–orbit coupling rest on a further run, with no atom moved and the spins started along c. All the others leave it out.", "The hull is built from a list of measured and predicted phases of these elements, in the same method. Most of those were relaxed by a learned potential and then loosely by DFT, which in a few left the potential's cell as it was.", "Without spin–orbit coupling, which lowers free atoms of Tl, Pb, Bi and Po, the cohesive energy is too high.", "A label such as Sr1 counts that element's sites, in the structure's order.", "The formation energy is relative to fcc Sr (ferromagnetic in r²SCAN+rVV10, unlike the real metal; the moments lower that metal by about 8 meV per Sr atom), grey Sn and rhombohedral Bi.", "Our list of phases has no other structure of this formula, so none was compared."], "caution": "Some of these results are doubtful; see the notes after them.", "values": {"formation_energy_eV_per_atom": -0.937, "energy_above_hull_meV_per_atom": 48, "cohesive_energy_eV_per_atom": 3.35, "band_gap_eV": 0.0, "states_at_fermi_level_per_eV_per_atom": 0.18, "unenhanced_sommerfeld_coefficient_mJ_per_K2_per_mol_of_atoms": 0.41, "density_g_per_cm3": 5.47, "volume_Å3_per_atom": 36.91, "magnetic_order": "antiferromagnetic", "kind_of_order_is_decided_in_this_method": true, "net_moment_μB_per_formula_unit": 0.0, "formation_energy_with_spin_orbit_eV_per_atom": -0.937, "band_gap_with_spin_orbit_eV": 0.0, "states_at_fermi_level_with_spin_orbit_per_eV_per_atom": 0.36, "dimensions_of_bonding": 3, "is_polar": false, "nearest_neighbours_Å": {"Sn–Sn": 2.82, "Sr–Bi": 3.38}, "neighbours": {"Sr1": "2 Bi at 3.43 Å, 4 Sn (2 at 3.53 and 2 at 3.55 Å) and 8 Sr (4 at 4.08 and 4 at 4.10 Å)", "Sr2": "3 Bi (1 at 3.38, 1 at 3.41 and 1 at 3.45 Å), 3 Sn (1 at 3.55, 1 at 3.57 and 1 at 3.64 Å) and 3 Sr (1 at 3.92, 1 at 4.08 and 1 at 4.10 Å)", "Sn": "1 Sn at 2.82 Å and 8 Sr at 3.53 to 3.64 Å", "Bi": "7 Sr at 3.38 to 3.45 Å"}, "lowest_mixture_of_other_formulas": [{"formula": "Sr3Bi2", "space_group": "R-3", "share_of_atoms": 0.556, "formation_energy_eV_per_atom": -1.116, "structure_is_by_analogy": true}, {"formula": "SrSn", "space_group": "Cmcm", "share_of_atoms": 0.444, "formation_energy_eV_per_atom": -0.819, "structure_is_from": "the Materials Project"}], "energy_above_that_mixture_meV_per_atom": 48}, "structure": {"cell": {"a": 17.223, "b": 8.798, "c": 8.769}, "sites": [["Sr", "4a", 0, 0, 0], ["Sr", "16g", 0.1437, 0.1731, 0.3299], ["Sn", "8f", 0, 0.1133, 0.6141], ["Bi", "8d", 0.1991, 0, 0]], "relaxed_in": "r²SCAN+rVV10", "before_relaxation": {"source": "a calculated one from the Alexandria database", "space_group": "Cmce", "cell": {"a": 17.375, "b": 8.886, "c": 8.805}, "sites": [["Sr", "4a", 0, 0, 0], ["Sr", "16g", 0.142, 0.174, 0.3293], ["Sn", "8f", 0, 0.115, 0.616], ["Bi", "8d", 0.2008, 0, 0]]}}, "notes_on_the_results": {"notes": ["The states at the Fermi level are averaged over about 0.1 eV. Its bands overlap so little that this average may be what gives it most of them, so they and the Sommerfeld coefficient are only rough.", "DFT often gives a metal weak moments that the real one lacks, so this one's may not be real.", "Any gap is under 0.05 eV, as the valence and conduction bands touch or nearly do.", "With spin–orbit coupling it has no gap, as the valence and conduction bands touch. Without it there is none, as they touch.", "Its bands, in r²SCAN+rVV10, touch or overlap only slightly, and that functional can close a real gap."]}, "run_times": {"relaxation_and_ground_state": ["The learned potential PET-MAD, first guess at the structure, which DFT may not use (18 atoms): 14 s on 4 vCPUs (AMD EPYC).", "r²SCAN+rVV10 single point (18 atoms, 16 k-points, spin-polarised): 41 s on 4 vCPUs (Intel Xeon).", "r²SCAN+rVV10 single point, 14 runs (light settings): from 15 s (18 atoms, 90 k-points) to 1.7 min (36 atoms, 64 k-points, spin-polarised) on 16 vCPUs, summing to 12 min.", "r²SCAN+rVV10 relaxation, 3 runs (spin-polarised): from 56 s (18 atoms, 128 k-points, 2 steps) to 74 s (36 atoms, 64 k-points, 3 steps) on 16 vCPUs (Intel Xeon), summing to 3.2 min.", "r²SCAN+rVV10 single point with band energies, 3 runs (36 atoms, 64 k-points, spin-polarised): from 66 s (bands at 7 k-points) to 3.7 min (bands at 73 k-points) on 16 vCPUs (Intel Xeon), summing to 7.6 min.", "r²SCAN+rVV10 single point with density of states (36 atoms, 18 k-points, 144-point k-mesh for the density of states, spin-polarised): 4.1 min on 16 vCPUs (Intel Xeon).", "r²SCAN+rVV10+SOC single point with density of states (36 atoms, 18 k-points, 144-point k-mesh for the density of states): 87 min on 16 vCPUs (Intel Xeon).", "r²SCAN+rVV10+SOC single point with band energies (36 atoms, 18 k-points, bands at 14 k-points): 3.3 min on 16 vCPUs (Intel Xeon).", "Together these used 31 vCPU-hours."]}}